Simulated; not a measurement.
{"formula": "In2O3", "space_group": "Pbcn", "property": "barrier to an ion's migration", "of": {"ion": "In", "charge": 3, "mechanism": "vacancy", "path": "the easiest"}, "method": {"name": "HSE06 in a supercell, on paths from nudged elastic bands in the learned potential PET-MAD", "program": "The DFT code, with UPET 0.3.1 and ASE 3.30 for the paths", "known_error": "In our tests on 21 barriers of charged defects in insulators, nearly all of them vacancies, HSE06 missed the measured one by 0.16 eV on average and was too low in 17, where r²SCAN missed by 0.13 eV; none of those had a charge of over 2, for which supercells err more."}, "notes": ["The barrier is the least energy, above the lowest form of one isolated vacancy, at which the hops that were found join into an endless path. The energy to make the vacancy, its binding to other defects, and zero-point motion are left out.", "The potential's own figures come from structures that the learned potential PET-MAD relaxed and DFT didn't. The potential was trained on r²SCAN, and has no notion of charge.", "HSE06 samples the supercell's whole zone with one special k-point.", "The search follows a limited number of forms and hops, and can miss a lower path.", "Fixed settings of the search for hops, unless a run says otherwise: BFGS relaxes the defect's forms to 0.015 eV/Å or for 150 steps, whichever comes first. Each hop is first relaxed halfway along, in up to 5 of the roomiest ways past the atoms in between. Only hops that may bear on a barrier, and a few more, get a band, by one of those ways. Another way gets one only if its middle lies below that band's top, so a lower way can be missed. A band starts with 5 to 9 images between its ends, and has springs of 1 eV/Å² and the improved tangent. FIRE moves it to 0.3 eV/Å or for 25 steps, and then, with its top image climbing and looser limits for the others, to 0.04 eV/Å or for 80 steps. A band that passes a resting place is split there. A top image that hasn't settled is then moved on its own, by BFGS. A hop is given up if its ends relax to other places, if over 0.12 eV/Å is left on its top image, or if an atom jumps over 2.2 Å between images. In a larger cell BFGS relaxes each form and saddle to 0.01 eV/Å or for 110 steps, with a saddle kept from moving along its unstable mode, or along its band if none is found. It counts as lost there if its fastest atom's distance to one of its 4 nearest neighbours changes by over 0.3 Å. Any band still running 120 minutes into the search is stopped, and so is any relaxation at 180 minutes.", "Fixed settings of the denser bands in PET-MAD: up to 12 hops that still have no saddle, and may decide the easiest path or the barrier that was asked for, get such bands from two starts, and keep the lower. Those have 7 to 35 images between their ends, whatever number the run has set, and springs of 5 eV/Å². FIRE moves them whole for up to 250 steps, and only then do their top images climb, by BFGS. They are given up 220 minutes into the search, and in this potential the search's other two limits on time are 180 minutes longer than usual.", "Fixed settings of DFT's correction of a hop: it takes up to 10 quasi-Newton steps, which start from the potential's force constants and move no atom over 0.2 Å. They end once the next is predicted to change the energy by under 0.02 eV, or 0.06 after the last that is allowed, and that change is added. A saddle whose first forces reach 0.15 eV/Å (rms) is also tested by a step off it, if any step is left. HSE06 takes its own such steps after the semilocal functional's, from that one's geometry and force constants wherever it has settled the cell.", "The remaining notes are on the crystal's structure and ground state.", "The gap of an oxide of Zn, Cd, In or tetravalent Sn in r²SCAN is often half the real one."], "caution": "Some of these results are doubtful; see the notes after them.", "values": {"barrier_eV": 0.89, "path_crosses_the_crystal": "along b", "hops_calculated_in_DFT": [{"between": "two In sites", "length_Å": 3.5, "direction": "along ⟨120⟩", "saddle_above_the_lowest_form_eV": 0.89}, {"between": "two In sites", "length_Å": 3.54, "direction": "along ⟨102⟩", "saddle_above_the_lowest_form_eV": 1.02}], "neighbours_of_the_moving_ion": {"at_the_limiting_saddle": "3 O at 1.97 to 2.09 Å", "nearest_other_atom_there": "O at 2.33 Å", "nearest_O_there_had_they_not_moved": "1.83 to 1.99 Å", "nearest_O_when_it_is_on_its_lattice_site": "6 at 2.14 to 2.30 Å"}, "by_the_learned_potential_alone": {"barrier_without_size_correction_eV": 0.99, "energies_along_the_limiting_hop_without_size_correction_eV": [0.0, 0.51, 0.99, 0.88, 0.81, 0.83, 0.7, 0.32, 0.0], "limiting_hop_bows_by_Å": 0.4}}, "structure": {"cell": {"a": 7.974, "b": 5.516, "c": 5.611}, "sites": [["In", "8d", 0.1146, 0.2475, 0.0288], ["O", "4c", 0, 0.9573, 0.25], ["O", "8d", 0.1508, 0.3903, 0.3955]], "relaxed_in": "r²SCAN", "starting_structure": "a calculated one from the Materials Project"}, "ground_state": {"method": "r²SCAN", "program": "dft", "energy_above_hull_meV_per_atom": 39, "magnetic_order": "none"}, "notes_on_the_results": {"notes": ["The supercell has 80 atoms and repeats every 11.0 Å, with the crystal's lattice held. The vacancy is made by removing In³⁺, against a uniform background charge, so no polaron goes with it. A real vacancy may take a lower charge than that. The lattice is r²SCAN's, and HSE06's own could give another barrier. The potential has no notion of charge, so its own energies may be those of another charge.", "The barrier isn't corrected for the strain between the defect and its periodic copies, which is often worth 0.1 eV. The potential's correction, from a cell of 320 atoms (15.7 Å), wasn't applied, since its energies shift there against each other by up to 0.19 eV, which is more than strain would explain, so the cell's size may matter more than usual. With the larger cell's energies, the potential's own barrier would go from 0.99 to 0.81 eV. No elastic band was run there, and its forms and saddles were only relaxed again, so one of them may have turned into another. By a sum over point charges, the charge's interaction with its copies makes the barrier too high by about 1.3 eV divided by the static permittivity, which wasn't calculated.", "For comparison, r²SCAN by the DFT code puts the limiting saddle 0.92 eV above the same form of the vacancy, in the same supercell, where HSE06 has 0.89.", "On the vacancy as r²SCAN had relaxed it, HSE06 found forces of 0.09 eV/Å (rms), and took 1 step, which moved atoms by up to 0.05 Å. On the saddle as r²SCAN had relaxed it, HSE06 found forces of 0.08 eV/Å (rms), and took 1 step, which moved atoms by up to 0.12 Å.", "Of 9 candidate hops, the potential has a finished band for 6. With no correction for the cell's size, it has the limiting hop's top at 0.99 eV. The lowest hops that this calculation left to the potential are one of 3.62 Å in the ac plane, with its top at 1.36 eV; one of 3.08 Å along ⟨102⟩, at 1.72 eV; one of 3.35 Å, at 1.78 eV. Those with no finished band include one of 3.95 Å along ⟨011⟩, whose roughly relaxed middle lies at 3.21 eV.", "In the supercell the potential has 0.99 eV for the saddle that limits its own easiest path, and on the same structures, with no atom moved, a second potential, PET-OMat, has 0.92 eV.", "The remaining notes are on the crystal's structure and ground state.", "The crystal lies 39 meV per atom above another structure of this formula, a measured one (COD 2310009) in space group Ia-3."]}, "run_times": {"this_property": ["HSE06 single point, 7 runs: from 14 s (20 atoms, 24 k-points) to 56 s (79 atoms, 1 k-point, charged cell) on 16 vCPUs (AMD EPYC), summing to 5.1 min.", "r²SCAN single point, 12 runs: from 9 s (20 atoms, 24 k-points) to 24 s (79 atoms, 1 k-point, charged cell) on 4 vCPUs (AMD EPYC), summing to 4.1 min.", "The learned potential PET-MAD, relaxations and nudged elastic bands for a vacancy's hops, then single points of the smaller cell in PET-OMat (79 atoms, at least 6 paths, minima and saddles relaxed again with 319 atoms): 8.0 min on 16 vCPUs (AMD EPYC).", "The learned potential PET-MAD, finite-difference Hessian to precondition DFT's steps, 3 runs (79 atoms): 97 s to 1.7 min each on 4 vCPUs (AMD EPYC), summing to 5.0 min.", "Together these used 4.1 vCPU-hours."]}}